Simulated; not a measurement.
{"formula": "TmMn2", "space_group": "P6_3/mmc", "property": "Bader charges", "method": {"name": "r²SCAN, with Bader's analysis of the density", "program": "our DFT code", "known_error": "In our tests on ten compounds of lanthanides with 4f in the core, our DFT code's charge on the lanthanide was 0.03 to 0.08 e higher than VASP's, and no other element's differed by more."}, "notes": ["Sites are numbered by element in the order of the structure's list, and are given only where an element's atoms differ by 0.05 e or more.", "A range is over the atoms of one site, which the magnetic order or its distortion makes unlike.", "A Bader charge is not an oxidation state: in a salt it's usually smaller, and in an alloy it also counts how the atoms share the space.", "Our own script averages the atoms' charges, and gives any maximum of the density on a bond between two like atoms of a non-metal or metalloid to those atoms.", "Electrons between the atoms, as in an electride, count as an atom's unless the density has a maximum there.", "The remaining notes are on the crystal's structure and ground state.", "A real form can lie above another if it is made at high pressure or temperature. DFT can also misrank two forms, as r²SCAN puts rutile above anatase, and hcp Co above bcc.", "Tm is calculated as trivalent, with its 4f electrons held in the core, so their moment and levels are left out. Its PAW file is pslibrary's, regenerated with an added f projector that was set by agreement with VASP.", "r²SCAN can give a metal moments that are too large, or that the real one lacks, and can choose the wrong order.", "r²SCAN's large moments on Mn made several metals' volumes over 5% too large in our tests."], "caution": "The crystal's structure or ground state is in some doubt; see the notes after the results.", "values": {"mean_charges_e": {"Tm": 1.29, "Mn": -0.64}, "charges_of_unlike_sites_e": {"Mn1": -0.66, "Mn2": {"from": -0.68, "to": -0.62}}, "mean_basin_volumes_Å3": {"Tm": 17.4, "Mn": 20.1}}, "structure": {"cell": {"a": 5.459, "c": 8.935}, "sites": [["Tm", "4f", "1/3", "2/3", 0.0622], ["Mn", "2a", 0, 0, 0], ["Mn", "6h", 0.832, 0.664, 0.25]], "relaxed_in": "r²SCAN", "starting_structure": "a calculated one from the Materials Project"}, "ground_state": {"method": "r²SCAN", "program": "our DFT code", "energy_above_hull_meV_per_atom": 10, "magnetic_order_without_4f_moments": "antiferromagnetic"}, "notes_on_the_results": {"notes": ["The remaining notes are on the crystal's structure and ground state.", "The crystal lies 10 meV per atom above another structure of this formula, one built by analogy with a form of TmFe₂, in space group Fd-3m.", "A non-collinear magnetic order, of which none was calculated, is likely to be lower.", "In its magnetic order, a distortion strains the crystal by up to 0.5% and shifts atoms by up to 0.10 Å, which is averaged out in the structure that is given."]}, "run_times": {"this_property": ["Our DFT code, r²SCAN single point with Bader charges (24 atoms, 300 k-points, spin-polarised): 5.2 min on 16 vCPUs (AMD EPYC)."]}}